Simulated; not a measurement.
{"formula": "SrSiO3", "space_group": "Pm-3m", "property": "point defect", "of": {"defect": "interstitial Sr"}, "method": {"name": "r²SCAN supercell at one k-point, searched from several starting structures in PBEsol, corrected for its size, and set against HSE06's band edges", "program": "VASP 6.6.1, with our DFT code for the band edges and the permittivity, and pydefect 0.10.1 for the correction"}, "notes": ["Charges from +2 to 0 were calculated, in a supercell of 80 atoms whose images lie 10.3 Å apart. There, at one mean-value k-point, away from Γ, VASP relaxed seven defect structures with PBEsol, and then, with r²SCAN, the best at each charge that the defect held. A relaxation stops, often at its first step in the second functional, once it is predicted to gain under 4 meV more in the first or 8 meV in the second, and that gain is counted. One that runs out of steps may have up to 50 meV left. The size correction (after Kumagai and Oba) uses a static permittivity of 21.", "Only its likeliest places were calculated, so a lower one may have been missed. Only the nearest neighbours are listed, so longer bonds may be left out. HSE06 often makes so wide a gap too narrow, by a few tenths of an eV or, in the widest, by over 2 eV, so levels may lie further from one edge or both than is given, and one just inside the true gap may be missed. The edges' error also passes into the formation energies of charged states, and of those with a shallow or localised carrier.", "The remaining notes are on the crystal's structure and ground state.", "The gap in r²SCAN is typically 20 to 30% too narrow, by our tests."], "caution": "Some of these results are doubtful; see the notes after them.", "values": {"host_band_gap_eV": 4.71, "stable_charges": [2, 1], "further_charges_may_be_stable": true, "transition_levels": [{"charges": "+2/+1", "above_valence_band_eV": null, "below_conduction_band_eV": null}], "formation_energy_with_fermi_level_at_valence_band_top_eV": {"+2": 7.26, "+1": null}, "formation_energy_with_fermi_level_in_mid_gap_eV": 11.97, "growth_for_these_energies": {"favours_the_defect": "most", "chemical_potentials_from_elements_at_0_K_eV": {"Sr": -2.47}, "in_equilibrium_with": ["the phases into which the crystal would decompose, in its place", "elemental Si", "solid SiO₂ from the Materials Project", "solid Sr₂SiO₄ from the Materials Project"]}, "opposite_growth": {"chemical_potentials_from_elements_at_0_K_eV": {"Sr": -5.91}, "in_equilibrium_with": ["the phases into which the crystal would decompose, in its place", "O₂ gas at 1000 K and 1 bar", "solid SiO₂ from the Materials Project", "solid Sr₂SiO₄ from the Materials Project"], "adds_to_formation_energy_eV": 3.43}, "unpaired_electrons": {"+2": 0, "+1": 1}}, "structure": {"cell": {"a": 3.658}, "sites": [["Sr", "1a", 0, 0, 0], ["Si", "1b", 0.5, 0.5, 0.5], ["O", "3c", 0, 0.5, 0.5]], "relaxed_in": "r²SCAN", "starting_structure": "a calculated one from the Materials Project"}, "ground_state": {"method": "r²SCAN", "program": "our DFT code", "energy_above_hull_meV_per_atom": 278, "magnetic_order": "none"}, "notes_on_the_results": {"notes": ["Aligned by the mean electrostatic potential, HSE06's valence-band top lies 0.89 eV below r²SCAN's, and its conduction-band bottom 0.08 eV above r²SCAN's, whose gap is 3.74 eV with the supercell's settings. Unless it is said below, a deep level stays put while those edges move, so its depth changes by that edge's shift.", "It isn't known whether the defect can turn negative.", "At a charge of +2, it has 5 O at 2.13 to 2.43 Å and 1 Sr at 2.32 Å, and one Sr atom has moved 1.2 Å away from it. At a charge of +1 the defect has the localised electron. 37% of its orbital is on one Si, with 24% in all on three O and 7% on one Sr nearby. The Si's 5 bonds to O, of 1.66 to 1.86 Å, change by between −0.12 and +0.71 Å. The Si moves 0.31 Å relative to those neighbours. A bond forms between one O and one Si, which close from 2.50 to 2.04 Å.", "At a charge of 0 it or the atoms near it can rearrange, but the best such structure that was found misses being stable by 0.18 eV where it comes nearest: it has 5 O at 2.06 to 2.39 Å and 1 Sr at 2.33 Å, and one Sr atom has moved 1.0 Å away from it.", "These energies put the crystal 222 meV per atom above its competing phases of other formulas, so it is taken as level with them, which narrows the chemical potentials' range or fixes them. From its element at 0 K, whatever else that would form, it costs 2.47 eV less.", "The following capture's numbers are only for information, and aren't settled, since the energy of one of its two charges isn't. At a charge of +1 the defect can capture a hole from the valence-band top, which frees 4.29 eV. The atoms then move, by 6.3 amu^½ Å in mass-weighted distance, and give 2.81 eV to phonons, so the emission peaks at 1.48 eV. Of that relaxation, 0.63 eV is the correction for the cell's size, mostly for the ions' polarisation beyond it. The motion and its forces are only those within the cell. By the forces that set off that motion, the phonons' mean energy is 53 meV, and so the Huang–Rhys factor is 53. That makes the band 0.91 eV wide at half its height in the cold, and 1.04 eV at 300 K. The two states' parabolas cross 0.19 eV up, which is the classical barrier to capture without light. Any error in HSE06's gap passes into these energies.", "These further numbers aren't settled. By r²SCAN's own states, at +2, +1 and 0, without the trapped one, the metastable (+1/0) lies 0.33 eV below the conduction-band bottom, and (+2/0) lies 0.13 eV below the conduction-band bottom.", "At a charge of +1 the electron is loosely trapped. In our tests such ones came out up to 1.1 eV deeper than in HSE06, so that charge's energy and levels aren't settled. Whether a charge more negative than +1 is stable isn't known, since that turns on an energy that this method can't give.", "These numbers aren't settled, and are only for information. With the Fermi level at the valence-band top, the formation energy came out at 11.55 eV at a charge of +1 and 16.25 eV or less at 0. A bound isn't a run's energy, but that of the next charge with a weakly bound carrier added. A localised carrier's energy is from an orbital of the distorted cell without it, and moves with its band edge from r²SCAN to HSE06. Counted from the valence-band top, the runs put the level (+2/+1) at 4.29 eV.", "O₂ is taken as no richer than at 1000 K and 1 bar, and all else is at 0 K. No growth is in equilibrium with so unstable a crystal. Its own atoms' chemical potentials are on average 0.22 eV higher than those that are used, and one element's may be many times that, which would shift the formation energies, but not the levels.", "The remaining notes are on the crystal's structure and ground state.", "The crystal lies 278 meV per atom above another structure of this formula, a measured one (COD 2006166) in space group C2/c."], "on_the_method": {"known_error": "This sort of defect wasn't checked systematically, but donors' levels deeper than 0.1 eV were 0.4 eV from measured ones on average, and anion vacancies' 0.6 eV; formation energies were 0.5 eV off for Schottky and Frenkel pairs, nearly all in halides, and a like calculation of neutral oxygen vacancies was 0.8 eV off."}}, "run_times": {"this_property": ["Our DFT code, r²SCAN single point (5 atoms, 256 k-points): 5 s on 4 vCPUs (Intel Xeon Platinum 8259CL).", "Our DFT code, HSE06 single point with band energies (5 atoms, 5×5×5 k-mesh, bands at 1 k-point): 6 s on 16 vCPUs (AMD EPYC).", "Our DFT code, r²SCAN single point with band energies (5 atoms, 500 k-points, bands at 4 k-points): 5 s on 4 vCPUs (AMD EPYC).", "Our DFT code, r²SCAN DFPT Γ-point phonons, permittivity and Born charges with their ground state (5 atoms, 256 k-points, further k-points of its own for the field's response): 11 s on 4 vCPUs (AMD EPYC).", "pydefect, finite-size charge corrections, 10 runs: 2 s each on 4 vCPUs (Intel Xeon), summing to 20 s.", "Its runs, timed or not, include those on the perfect crystal, and any on an element, but not those behind its hull of competing phases."]}}